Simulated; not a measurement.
{"formula": "Bi3SbS6", "space_group": "Cmc2_1", "property": "Bader charges", "method": {"name": "r²SCAN+rVV10, with Bader's analysis of the density", "program": "our DFT code", "known_error": "In our tests on over 100 crystals, our DFT code's and VASP's mean charges of an element differed by 0.01 e in the median, and by about 0.3 e at most, in perchlorates, where our DFT code's match a calculation with all the electrons."}, "notes": ["A Bader charge is not an oxidation state: in a salt it's usually smaller, and in an alloy it also counts how the atoms share the space.", "Our own script averages the atoms' charges, and gives any maximum of the density on a bond between two like atoms of a non-metal or metalloid to those atoms.", "The values leave out spin–orbit coupling.", "The remaining notes are on the crystal's structure and ground state.", "Without spin–orbit coupling, the gap in r²SCAN+rVV10 of a compound of Pb, Bi or Po can be far wider than the real one, as it is in PbTe and Bi₂Te₃.", "With spin–orbit coupling a gap in r²SCAN+rVV10 is usually too narrow, so it needn't be nearer the real one than the gap without."], "structure": {"cell": {"a": 10.913, "b": 13.848, "c": 6.943}, "sites": [["Bi", "4a", 0, 0.1066, 0], ["Bi", "8b", 0.1926, 0.39, 0.0268], ["Sb", "4a", 0, 0.3297, 0.5851], ["S", "4a", 0, 0.2652, 0.2098], ["S", "4a", 0, 0.476, 0.8389], ["S", "8b", 0.1613, 0.2376, 0.7574], ["S", "8b", 0.1724, 0.0297, 0.2379]], "relaxed_in": "r²SCAN+rVV10", "starting_structure": "a calculated one from the Alexandria database"}, "values": {"mean_charges_e": {"Bi": 1.4, "Sb": 1.26, "S": -0.91}, "mean_basin_volumes_Å3": {"Bi": 22.7, "Sb": 23.8, "S": 28.4}}, "ground_state": {"method": "r²SCAN+rVV10", "program": "our DFT code", "energy_above_hull_meV_per_atom": 92, "magnetic_order": "none"}, "notes_on_the_results": {"notes": ["The remaining notes are on the crystal's structure and ground state.", "Another structure of this formula, one from Alexandria in space group P2_1/m, lies 60 meV per atom below the crystal."]}, "run_times": {"this_property": ["Our DFT code, r²SCAN+rVV10 single point with Bader charges (20 atoms, 90 k-points): 23 s on 16 vCPUs (AMD EPYC)."]}}